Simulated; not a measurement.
{"formula": "Sc9Al3N2", "space_group": "P-3m1", "property": "phonon-limited electrical resistivity", "method": {"name": "An attempt at harmonic phonons and their coupling to each spin's electrons by linear response in PBEsol, without spin–orbit coupling", "program": "dft", "known_error": "It leaves out magnons and disorder of the spins, and in our tests it gave 0.24 to 0.79 times the measured resistivities of seven magnets that are ordered at 300 K, and Fe's current a polarisation of 21%, against 77% measured in a film (arXiv:2412.20531)."}, "notes": ["It's in PBEsol since we don't run r²SCAN's linear response on magnets."], "caution": "The crystal's structure or ground state is in some doubt; see the notes after the results.", "structure": {"cell": {"a": 6.252, "c": 7.669}, "sites": [["Sc", "3e", 0.5, 0, 0], ["Sc", "6i", 0.1693, 0.8307, 0.3297], ["Al", "1a", 0, 0, 0], ["Al", "2d", "1/3", "2/3", 0.6642], ["N", "2d", "1/3", "2/3", 0.1638]], "relaxed_in": "r²SCAN", "starting_structure": "a calculated one from the Alexandria database"}, "values": {"resistivity_300K_microohm_cm": null}, "ground_state": {"method": "r²SCAN", "program": "dft", "energy_above_hull_meV_per_atom": 35, "magnetic_order": "ferromagnetic", "kind_of_order_is_decided_in_this_method": false}, "notes_on_the_results": {"notes": ["No value is given. PBEsol loses its moments, so the response would be of another state than the ground state's. Either state may be the real one.", "The remaining notes are on the crystal's structure and ground state.", "The magnetic order is undecided, since the lowest states are too close to rank with confidence. DFT often gives a metal weak moments that the real one lacks, so this one's may not be real."]}, "run_times": {"this_property": ["PBEsol single point, 2 runs (14 atoms): 10 s (36 k-points, spin-polarised) and 14 s (448 k-points) on 4 vCPUs (AMD EPYC).", "PBEsol single point (14 atoms, 448 k-points, spin-polarised): 10 s on 16 vCPUs (AMD EPYC).", "PBEsol relaxation (14 atoms, 144 k-points, 5 steps): 18 s on 4 vCPUs (AMD EPYC).", "Together these used 5.5 vCPU-minutes."]}}